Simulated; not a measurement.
{"formula": "GeSiON2", "space_group": "P2_1", "property": "band gap", "method": {"name": "HSE06, without phonons or spin–orbit coupling, but for the values that name the coupling", "program": "dft"}, "notes": ["Coordinates of k are in the reciprocal axes of the conventional cell."], "values": {"band_gap_eV": 5.5, "gap_type": "indirect, but nearly direct", "valence_top_at": "zone-boundary point k = (0.5, 0, −0.5)", "conduction_bottom_at": "Γ", "least_direct_gap_eV": 5.53, "least_direct_gap_at": "Γ", "band_gap_with_spin_orbit_eV": 5.5}, "structure": {"cell": {"a": 5.355, "b": 4.981, "c": 5.374, "beta": 116.65}, "sites": [["Ge", "2a", 0.0245, 0, 0.177], ["Si", "2a", 0.3326, 0.4985, 0.4774], ["O", "2a", 0.2353, 0.4326, 0.7171], ["N", "2a", 0.0929, 0.3566, 0.1696], ["N", "2a", 0.3498, 0.8371, 0.4203]], "relaxed_in": "r²SCAN", "starting_structure": "a calculated one from the Materials Project"}, "ground_state": {"method": "r²SCAN", "program": "dft", "energy_above_hull_meV_per_atom": 50, "band_gap_eV": 4.47, "magnetic_order": "none"}, "notes_on_the_results": {"notes": ["Spin–orbit coupling doesn't change the gap in r²SCAN on this structure, and so is taken not to change HSE06's."], "on_the_method": {"known_error": "In our tests on crystals other than halides to which it gave 4 to 6 eV, HSE06 missed 14 measured band gaps by 0.4 eV on average, nearly always too narrow, and 28 edges of absorption by as much, either way."}}, "run_times": {"this_property": ["HSE06 single point with band energies (10 atoms, 48 k-points, bands at 5 k-points): 20 s on 16 vCPUs (AMD EPYC).", "r²SCAN+SOC single point with band energies (10 atoms, 72 k-points, with a search for the band edges over many further k-points): 27 s on 16 vCPUs (AMD EPYC).", "Together these used 13 vCPU-minutes.", "Of these, the runs added for a study of the band edges with spin–orbit coupling (methods run: r²SCAN+SOC) used 7.2 vCPU-minutes.", "A calculation may also rest on runs that weren't added for it."]}}